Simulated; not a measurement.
{"material": "amorphous SiO₂/largely crystalline HfO₂ with an oxide layer of 75% Lu and 25% La", "family": "dipole layers between amorphous silica and largely crystalline hafnia", "design": {"dopant": "La", "codopant": "Lu", "share": 75}, "added_cations_1e14_per_cm2": {"La": 1.81, "Lu": 5.44}, "method": "Learned potentials made this structure. NEP89 quenched the two films, and PET-MAD relaxed them, and then, with every mass set to 25 u, melted the middle of the stack at 5000 K, held it at 3200 K for 4.5 ps, cooled it to 1400 K in 9 ps and then to 100 K, and relaxed it. r²SCAN at 500 eV (PAW, Γ point, dipole correction) then relaxed it for up to 12 steps, towards 0.12 eV/Å. Atoms tagged 0 stayed where the potentials put them, and those tagged 2 moved as one body. The undoped stacks' and crystalline oxides' values were calculated beforehand in the DFT code, with the same PAW files. A threshold shift is the vacuum step of a blank, which is the same stack with a layer of HfO₂, less this stack's.", "check_against_measurements": "This method missed its check: for six elements, differences between mean shifts were 0.32 V off, where 0.25 was allowed and predicting no change gives 0.44. That supports a large change's direction, and not its size. The other quantities are unchecked. No measured shift was compared for Lu.", "limits": "There is no silicon channel, gate metal or fixed charge, and the layer was put at the interface by hand. The potentials have no explicit long-range electrostatics. PET-MAD's energies favour large dipoles more than r²SCAN's do, so it probably exaggerates differences between layers. The slab's free faces can set its gap. The melt's height is fixed by an assumed volume for each oxide, which the added thickness mostly repeats.", "note": "This is one small glass. Its step scatters from glass to glass by 0.6 to 1.2 V, depending on the layer, so only the mean of many is a prediction. A state's shares are as the DFT code divides it among the atoms, and another division would give other shares.", "zero_of_the_shifts": "The blank only adds HfO₂ to HfO₂, which should shift nothing, yet its vacuum step lies 0.26 ± 0.05 V from that of the stack with no layer, for an unknown cause. So the zero of these shifts is unsure by about that much, and those from the blank were mostly more negative than the measured ones.", "threshold_shift_of_all_cells_V": {"mean": -0.294, "standard_error": 0.073, "cells": 128, "mean_from_the_stack_with_no_layer": -0.029}, "r2SCAN": {"vacuum_step_hafnia_less_silica_eV": -0.967, "slab_gap_eV": 4.369, "highest_filled_state_shares": {"O": 0.85, "Si": 0.0, "Hf": 0.01, "La": 0.0, "Lu": 0.13}, "lowest_empty_state_shares": {"O": 0.42, "Si": 0.0, "Hf": 0.57, "La": 0.0, "Lu": 0.0}, "threshold_shift_V": 0.219, "largest_force_left_eV_per_angstrom": 0.109, "dopants": {"La": {"effective_coordination_number": 4.37, "oxygen_bond_angstrom": 2.381, "share_of_its_oxygens_on_Si": 0.55, "share_of_its_oxygens_on_Hf": 0.45}, "Lu": {"effective_coordination_number": 5.4, "oxygen_bond_angstrom": 2.238, "share_of_its_oxygens_on_Si": 0.33, "share_of_its_oxygens_on_Hf": 0.67}}, "Si_O_Si_bridges": 42, "oxygens_on_one_Si": 12, "O_O_bonds": 0}, "structure_from_the_learned_potentials": {"cell_angstrom": [10.5, 10.5, 29.0], "elements": "O Si Si O Si Si O O O O O O O O Si Si O Si O O Si O Si O O O O O O O O O Si Si Si Si O Si O O O O O O O O O Si Si Si O O Si O Si Si Si O O Si O Si O O O O O O O O Si O O O O Hf O Hf Hf O O Hf O O Hf O O O O O O O O O Hf O O O O Hf Hf O Hf Hf Hf O O Hf O Hf O O Hf Hf Hf O Hf O Hf Hf O Hf O O O O O O O O O O O O Hf O O Hf O O Hf Hf O O La O Lu Lu Lu O O O O O Lu O O O Lu O O La Lu O", "tags": "00111101010010011110101010000111100000111001111110000100010111100000100121211221211121122222111212121221122221222221121211111112212111122221121211111111111111111111", "positions_angstrom": [[3.792, 8.636, 7.819], [7.759, 6.128, 6.086], [9.802, 1.191, 9.615], [5.356, 6.852, 12.424], [0.012, 8.721, 9.08], [2.076, 9.336, 11.333], [2.529, 9.743, 5.89], [3.913, 5.24, 9.973], [0.84, 8.974, 7.693], [9.642, 7.353, 9.149], [9.82, 1.981, 8.222], [0.315, 0.647, 6.202], [1.069, 8.484, 10.277], [5.934, 2.507, 5.796], [5.158, 8.145, 8.56], [6.035, 0.463, 12.105], [10.199, 6.013, 12.452], [3.153, 1.106, 9.309], [5.15, 1.593, 12.891], [5.305, 6.587, 8.178], [10.01, 4.408, 12.392], [7.894, 6.068, 7.697], [4.713, 5.694, 13.36], [7.062, 10.428, 5.75], [6.522, 3.152, 9.908], [6.581, 5.103, 5.638], [7.075, 1.338, 7.948], [5.059, 8.904, 5.513], [7.426, 7.683, 5.677], [5.238, 8.268, 10.152], [5.37, 9.526, 12.455], [0.528, 1.354, 10.642], [8.027, 3.457, 10.485], [0.003, 4.905, 6.225], [1.467, 10.311, 6.975], [2.9, 5.617, 6.019], [6.392, 8.9, 7.818], [5.436, 4.038, 6.103], [0.72, 3.872, 11.351], [2.929, 8.12, 11.894], [8.514, 3.814, 12.015], [0.161, 3.307, 6.072], [8.515, 2.015, 5.899], [3.093, 5.462, 13.227], [1.057, 9.918, 12.459], [9.616, 10.055, 9.477], [2.76, 2.415, 10.248], [5.126, 2.908, 13.829], [6.091, 1.68, 9.22], [7.073, 1.446, 6.329], [10.377, 5.223, 7.824], [4.625, 1.343, 8.527], [3.629, 8.592, 6.183], [8.709, 4.746, 9.744], [6.535, 8.962, 6.179], [9.963, 1.967, 6.602], [4.356, 5.309, 8.443], [1.89, 2.181, 12.927], [9.2, 5.596, 5.504], [1.546, 2.407, 11.377], [2.959, 10.369, 10.378], [5.928, 8.184, 11.647], [8.596, 1.933, 10.353], [1.372, 5.433, 5.551], [4.016, 4.548, 5.432], [2.956, 5.472, 7.644], [5.168, 4.098, 7.718], [2.117, 0.875, 8.048], [6.438, 2.853, 14.827], [3.246, 7.139, 5.611], [9.157, 5.873, 8.677], [7.557, 0.561, 12.671], [4.45, 7.33, 23.568], [8.582, 1.916, 16.372], [0.952, 10.144, 23.523], [6.118, 10.032, 19.328], [6.393, 3.556, 17.683], [0.952, 3.524, 22.033], [4.452, 8.776, 22.046], [3.466, 0.288, 15.443], [6.204, 4.939, 21.552], [2.74, 9.889, 19.19], [7.102, 10.167, 15.415], [6.07, 0.678, 10.498], [4.451, 3.523, 22.035], [4.433, 9.115, 19.993], [9.286, 7.129, 16.522], [6.204, 10.189, 21.562], [0.951, 4.889, 23.508], [7.95, 10.143, 23.523], [7.954, 4.89, 23.508], [2.702, 4.938, 21.552], [4.815, 0.371, 17.975], [9.63, 0.373, 14.229], [7.843, 1.277, 14.683], [7.949, 2.086, 23.564], [2.692, 3.854, 17.73], [7.949, 7.33, 23.567], [9.483, 9.094, 17.891], [6.201, 6.185, 23.138], [9.759, 6.184, 14.621], [4.45, 2.084, 23.566], [0.952, 8.777, 22.048], [8.0, 7.577, 18.108], [6.122, 4.944, 19.32], [2.702, 2.409, 21.751], [9.702, 7.663, 21.757], [7.952, 8.776, 22.047], [9.7, 10.189, 21.567], [2.904, 4.983, 19.386], [6.201, 7.662, 21.755], [2.701, 10.19, 21.564], [9.701, 6.184, 23.138], [9.7, 0.942, 23.147], [2.701, 6.185, 23.138], [1.003, 3.712, 19.885], [9.55, 10.237, 19.489], [0.952, 2.086, 23.563], [8.184, 2.53, 18.195], [6.201, 0.938, 23.145], [9.758, 3.96, 17.859], [0.959, 2.694, 17.928], [7.959, 3.727, 19.896], [9.255, 8.051, 14.003], [7.631, 0.873, 19.171], [0.906, 9.302, 19.846], [1.06, 5.954, 15.548], [9.701, 2.41, 21.753], [4.456, 10.142, 23.52], [1.037, 6.188, 18.908], [4.453, 4.889, 23.509], [7.922, 8.919, 19.924], [6.414, 8.743, 17.825], [2.262, 1.177, 18.402], [9.923, 5.116, 19.489], [9.702, 4.938, 21.551], [6.2, 2.41, 21.752], [7.95, 3.525, 22.034], [2.702, 7.664, 21.756], [4.514, 3.729, 19.924], [6.495, 4.823, 15.939], [2.701, 0.94, 23.146], [2.845, 8.642, 17.67], [0.952, 7.33, 23.567], [2.217, 6.149, 11.131], [7.521, 8.34, 11.614], [9.158, 9.446, 12.461], [1.439, 0.438, 14.479], [9.266, 9.301, 15.724], [3.927, 3.106, 14.908], [0.856, 9.251, 15.728], [10.036, 1.492, 18.733], [1.443, 2.287, 15.972], [10.36, 4.039, 13.932], [1.054, 7.571, 17.085], [5.131, 5.934, 14.933], [8.095, 5.207, 15.015], [6.69, 6.066, 17.482], [1.912, 4.059, 14.651], [5.338, 4.238, 12.926], [4.477, 6.1, 19.083], [4.793, 9.181, 16.158], [3.683, 1.885, 16.823], [8.233, 6.236, 19.516]]}, "structure_after_r2SCAN": {"cell_angstrom": [10.5, 10.5, 29.0], "elements": "O Si Si O Si Si O O O O O O O O Si Si O Si O O Si O Si O O O O O O O O O Si Si Si Si O Si O O O O O O O O O Si Si Si O O Si O Si Si Si O O Si O Si O O O O O O O O Si O O O O Hf O Hf Hf O O Hf O O Hf O O O O O O O O O Hf O O O O Hf Hf O Hf Hf Hf O O Hf O Hf O O Hf Hf Hf O Hf O Hf Hf O Hf O O O O O O O O O O O O Hf O O Hf O O Hf Hf O O La O Lu Lu Lu O O O O O Lu O O O Lu O O La Lu O", "tags": "00111101010010011110101010000111100000111001111110000100010111100000100121211221211121122222111212121221122221222221121211111112212111122221121211111111111111111111", "positions_angstrom": [[3.792, 8.636, 7.819], [7.759, 6.128, 6.086], [9.822, 1.182, 9.608], [5.555, 6.839, 12.325], [0.03, 8.708, 9.077], [2.226, 9.286, 11.25], [2.529, 9.743, 5.89], [3.944, 5.203, 9.97], [0.84, 8.974, 7.693], [9.662, 7.347, 9.144], [9.82, 1.981, 8.222], [0.315, 0.647, 6.202], [1.1, 8.484, 10.264], [5.934, 2.507, 5.796], [5.158, 8.145, 8.56], [6.18, 0.413, 11.994], [10.307, 5.975, 12.209], [3.182, 1.083, 9.27], [5.293, 1.588, 12.69], [5.305, 6.587, 8.178], [10.1, 4.373, 12.259], [7.894, 6.068, 7.697], [4.896, 5.667, 13.215], [7.062, 10.428, 5.75], [6.523, 3.108, 9.932], [6.581, 5.103, 5.638], [7.075, 1.338, 7.948], [5.059, 8.904, 5.513], [7.426, 7.683, 5.677], [5.295, 8.291, 10.133], [5.539, 9.488, 12.444], [0.566, 1.293, 10.619], [8.035, 3.44, 10.476], [0.003, 4.905, 6.225], [1.467, 10.311, 6.975], [2.9, 5.617, 6.019], [6.392, 8.9, 7.818], [5.436, 4.038, 6.103], [0.741, 3.808, 11.18], [3.063, 8.049, 11.771], [8.587, 3.771, 11.994], [0.161, 3.307, 6.072], [8.515, 2.015, 5.899], [3.286, 5.417, 13.089], [1.29, 9.924, 12.382], [9.63, 10.037, 9.494], [2.795, 2.388, 10.178], [5.35, 2.898, 13.625], [6.095, 1.658, 9.207], [7.073, 1.446, 6.329], [10.377, 5.223, 7.824], [4.625, 1.343, 8.527], [3.629, 8.592, 6.183], [8.688, 4.743, 9.731], [6.535, 8.962, 6.179], [9.963, 1.967, 6.602], [4.356, 5.309, 8.443], [2.023, 2.234, 12.821], [9.2, 5.596, 5.504], [1.595, 2.385, 11.291], [3.072, 10.313, 10.287], [6.081, 8.177, 11.566], [8.621, 1.929, 10.329], [1.372, 5.433, 5.551], [4.016, 4.548, 5.432], [2.956, 5.472, 7.644], [5.168, 4.098, 7.718], [2.117, 0.875, 8.048], [6.682, 2.805, 14.587], [3.246, 7.139, 5.611], [9.157, 5.873, 8.677], [7.718, 0.539, 12.48], [4.859, 7.19, 23.24], [8.937, 1.88, 16.078], [1.361, 10.004, 23.195], [6.505, 9.92, 18.998], [6.736, 3.424, 17.386], [1.361, 3.385, 21.705], [4.861, 8.636, 21.718], [3.796, 0.285, 15.206], [6.613, 4.8, 21.224], [3.166, 9.796, 18.875], [7.376, 10.172, 15.171], [6.148, 0.561, 10.389], [4.86, 3.384, 21.708], [4.842, 8.97, 19.665], [9.539, 7.059, 16.241], [6.613, 10.05, 21.234], [1.36, 4.75, 23.18], [8.358, 10.004, 23.195], [8.363, 4.751, 23.18], [3.111, 4.798, 21.224], [5.182, 0.293, 17.729], [9.867, 0.345, 13.967], [8.121, 1.283, 14.428], [8.358, 1.946, 23.236], [3.049, 3.8, 17.393], [8.358, 7.191, 23.239], [9.903, 8.934, 17.621], [6.61, 6.046, 22.81], [9.986, 6.178, 14.413], [4.858, 1.944, 23.238], [1.361, 8.638, 21.721], [8.332, 7.459, 17.848], [6.482, 4.795, 19.028], [3.111, 2.27, 21.423], [10.111, 7.523, 21.429], [8.36, 8.637, 21.719], [10.109, 10.05, 21.239], [3.275, 4.904, 19.071], [6.61, 7.523, 21.428], [3.11, 10.051, 21.236], [10.11, 6.045, 22.81], [10.109, 0.803, 22.82], [3.11, 6.046, 22.81], [1.407, 3.61, 19.579], [9.942, 10.116, 19.184], [1.36, 1.946, 23.235], [8.556, 2.429, 17.91], [6.61, 0.799, 22.817], [10.138, 3.854, 17.576], [1.332, 2.578, 17.682], [8.342, 3.612, 19.589], [9.512, 8.041, 13.764], [8.03, 0.746, 18.854], [1.323, 9.192, 19.505], [1.319, 5.98, 15.306], [10.109, 2.271, 21.425], [4.864, 10.002, 23.192], [1.434, 6.103, 18.62], [4.861, 4.75, 23.181], [8.303, 8.794, 19.599], [6.792, 8.662, 17.464], [2.67, 1.103, 18.14], [10.323, 5.024, 19.179], [10.111, 4.798, 21.223], [6.608, 2.271, 21.424], [8.359, 3.385, 21.706], [3.111, 7.524, 21.428], [4.882, 3.582, 19.584], [6.737, 4.768, 15.685], [3.11, 0.801, 22.818], [3.218, 8.57, 17.336], [1.36, 7.19, 23.239], [2.22, 6.109, 11.07], [7.664, 8.355, 11.462], [9.368, 9.454, 12.239], [1.724, 0.439, 14.328], [9.512, 9.28, 15.484], [4.188, 3.122, 14.724], [1.111, 9.259, 15.501], [10.407, 1.362, 18.418], [1.716, 2.213, 15.735], [10.567, 4.074, 13.779], [1.355, 7.585, 16.847], [5.322, 5.926, 14.783], [8.276, 5.219, 14.712], [7.028, 5.946, 17.249], [2.14, 4.031, 14.534], [5.564, 4.241, 12.745], [4.868, 5.995, 18.849], [5.137, 9.108, 15.77], [4.104, 1.849, 16.626], [8.652, 6.128, 19.236]]}, "run_times": ["melt and quench of 2 cells with the learned potential PET-MAD, 64 runs (164 atoms): 2,063 to 4,478 s each on 4 vCPUs (AMD EPYC, Intel Xeon).", "r²SCAN relaxation, 128 runs (164 atoms): 134 to 1,118 s each on 16 vCPUs (AMD EPYC, Intel Xeon).", "HSE06 single point, 4 runs (164 atoms): 460 to 933 s each on 16 vCPUs (AMD EPYC, Intel Xeon)."]}